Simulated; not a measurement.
{"material": "amorphous HfSiO₄", "defect": "Gd in place of Hf", "method": "These results are calculated by density functional theory, in the hybrid HSE06 unless a key names another functional. The film is modelled by 6 periodic cells, with no surface, which were chosen from 8 for a low energy, a wide gap and few dangling bonds. First the learned potential PET-MAD-S 1.6 quenched them from the melt at about 70 K/ps, with springs to keep hot anions from pairing. r²SCAN then aged each by keeping whichever of over 100 local disturbances lowered it, and r²SCAN+rVV10 relaxed it to zero stress. Plain r²SCAN then relaxed its atoms once more. Each site is a random Hf atom of a cell. The film only relaxes about the defect, and isn't melted or annealed with it, so an impurity that was there during growth may be bonded otherwise. Our plane-wave PAW DFT code relaxed each charge at fixed volume and spin, first in r²SCAN (500 eV) from distorted starts and from the neighbouring charges' structures, and then in HSE06 (450 eV) from the best of those, at Γ. Spin–orbit coupling and zero-point motion are left out. Charged cells have Kumagai and Oba's correction, and vertical levels that of Gake et al., both in our own code, with the film's dielectric constants from perturbation theory in r²SCAN, at Γ in one to three of its cells.", "known_error": "In our tests, mostly on vacancies, H and main-group guests in oxides and nitrides, a site's thermodynamic level in HSE06 moved by 0.05 eV in VASP at the same structures (root mean square), by 0.2 in a cell four times as large, and by 0.2 with 60% more starts, which moved a mean of six sites by 0.1. Most hardly moved, and a few by 1 eV or more. Those starts moved HSE06's vertical levels by 0.4 eV, and formation energies in both HSE06 and r²SCAN by 0.2, apart from two sites in Si₃N₄. Where we compared them, HSE06's gaps of such cells lay from about 1.5 eV under measured ones (SiO₂ and AlN) to about 1 over (Nb₂O₅), so whether a level near an edge is in a real film's gap isn't settled.", "check_against_measurements": "In HSE06, eleven vertical levels in amorphous oxides were 0.9 eV from measured absorption, photoemission and detrapping energies (root mean square), which misses our bar of 0.6, though an absorption also has the attraction that these leave out. The error in a change was 1.2 eV, against 2.1 for predicting none. HSE06's thermodynamic levels in two silicate glasses failed against redox potentials in melts: under 80% of pairs were in order, and changes were worse than predicting none. A melt compensates each charge and these cells don't, and the errors follow the defect's charge, by about 1 eV for each unit.", "warnings": ["Where a relaxed state has an unpaired hole on the film's anions, its spin was only tried parallel to the 4f shell's."], "definitions": "A level is the Fermi level at which two relaxed charges are equal in energy, whatever barrier lies between them. A vertical level keeps the atoms of its first charge, and has no attraction between electron and hole. Each method's edges are its own highest filled and lowest empty levels of the same cell with nothing added. They can be tail states, and they and the film's own traps can lie on the miscoordinated atoms that a fast quench leaves. U is the level at which a charge gains an electron less that at which it loses one. It is given only at sites where every carrier is on or beside the defect, and the spin on the Gd changes in both steps with no bond between anions made or broken, so its mean needn't be the difference of the mean levels. A carrier counts as spread if under about half of it lies in a sphere of 15 atoms' volume. So small a cell can't hold a shallow, hydrogen-like state. A state with no unpaired electron is spin-restricted. Each method has its own state of each charge, which is the lowest that it found, except that one with a spread carrier has to be 0.7 eV lower to count, and one with a carrier trapped elsewhere 0.5 eV. Charges that weren't tried can be lower, as the film itself can trap further carriers. A bond is any contact within 0.45 Å of the covalent radii's sum that no third atom bridges at over 80°. Formation energies have the Fermi level at the method's own valence edge, and exchange atoms with hcp Gd and hcp Hf. They leave out what the glass itself gained, where undoing the defect shows a gain. If the Gd held all the change, its formal valence would be the charge plus 4. An atom's spin or share is that in its Voronoi cell.", "charges_tried": ["0", "−1"], "site": "4 of 6", "place_angstrom": [6.39, 11.01, 0.47], "bonds_of_the_Hf_that_was_there_in_r2scan": "O at 1.94, O at 2.08, O at 2.09, O at 2.13, O at 2.16, O at 2.35 Å", "the_host_cells_atoms_by_number_of_bonds_in_r2scan": {"Hf": {"5": 4, "6": 9, "7": 5}, "O": {"2": 37, "3": 33, "4": 2}, "Si": {"4": 18}}, "structure_before_relaxing_made_from_the_r2scan_host": {"lattice_angstrom": [[11.671, 0.136, -0.065], [0.136, 11.793, 0.113], [-0.066, 0.114, 11.023]], "positions_angstrom": {"Hf1": [11.41, 11.2, 8.56], "Hf2": [4.65, 9.94, 5.41], "Hf3": [6.62, 8.73, 2.95], "Hf4": [5.67, 0.86, 3.98], "Hf5": [9.27, 8.8, 1.05], "Hf6": [10.23, 3.2, 1.16], "Hf7": [3.83, 8.27, 1.97], "Hf8": [5.29, 6.45, 5.55], "Hf9": [5.61, 5.52, 9.22], "Hf10": [6.31, 8.98, 8.08], "Hf11": [10.28, 2.3, 8.36], "Hf12": [8.24, 10.66, 5.15], "Hf13": [5.71, 2.35, 0.66], "Hf14": [7.97, 11.83, 8.65], "Hf15": [9.15, 7.39, 5.7], "Hf16": [7.79, 4.68, 6.71], "Hf17": [9.25, 2.15, 4.93], "O18": [7.54, 10.64, 6.95], "O19": [0.67, 1.09, 8.43], "O20": [11.48, 3.58, 7.49], "O21": [1.17, 6.86, 9.68], "O22": [1.81, 2.32, 6.34], "O23": [0.93, 4.69, 5.54], "O24": [10.71, 7.82, 8.32], "O25": [3.38, 10.98, 4.02], "O26": [9.76, 3.53, 10.1], "O27": [8.96, 8.13, 10.3], "O28": [9.8, 1.26, 1.34], "O29": [9.29, 5.88, 3.7], "O30": [0.27, 10.84, 6.74], "O31": [4.72, 10.29, 7.57], "O32": [9.98, 5.2, 1.3], "O33": [6.14, 0.87, 2.03], "O34": [3.28, 0.73, 7.89], "O35": [2.2, 9.01, 2.75], "O36": [5.1, 0.8, 10.74], "O37": [0.75, 9.47, 9.25], "O38": [7.55, 3.04, 0.27], "O39": [1.28, 7.79, 7.23], "O40": [2.63, 3.85, 2.88], "O41": [7.49, 4.55, 8.91], "O42": [5.82, 8.44, 6.19], "O43": [0.48, 3.04, 1.47], "O44": [7.77, 3.82, 4.8], "O45": [8.24, 8.19, 7.69], "O46": [6.71, 10.28, 9.63], "O47": [8.19, 11.91, 10.83], "O48": [2.85, 3.02, 0.34], "O49": [10.01, 11.86, 4.85], "O50": [3.21, 7.4, 0.32], "O51": [4.95, 3.49, 9.88], "O52": [6.02, 0.78, 8.04], "O53": [11.15, 2.63, 5.03], "O54": [9.58, 10.19, 8.83], "O55": [1.72, 5.28, 0.78], "O56": [2.62, 9.2, 5.48], "O57": [9.0, 2.96, 6.75], "O58": [11.02, 7.04, 5.2], "O59": [4.76, 8.36, 3.94], "O60": [8.16, 2.05, 8.95], "O61": [5.77, 5.23, 7.15], "O62": [3.35, 5.34, 9.81], "O63": [4.64, 2.51, 4.15], "O64": [10.49, 0.72, 9.95], "O65": [5.55, 7.44, 8.97], "O66": [5.17, 9.63, 1.46], "O67": [9.67, 0.57, 7.51], "O68": [6.45, 5.68, 0.0], "O69": [5.45, 6.95, 2.13], "O70": [7.2, 4.95, 2.42], "O71": [1.85, 6.92, 4.72], "O72": [10.32, 10.45, 0.78], "O73": [4.59, 5.15, 4.21], "O74": [0.56, 10.4, 4.23], "O75": [7.75, 9.99, 1.79], "O76": [9.26, 3.27, 3.03], "O77": [0.17, 5.55, 3.18], "O78": [9.28, 5.81, 6.89], "O79": [6.27, 10.54, 4.17], "O80": [7.31, 6.32, 5.37], "O81": [7.77, 7.42, 1.72], "O82": [2.49, 3.04, 8.75], "O83": [10.49, 7.73, 2.14], "O84": [10.0, 9.55, 5.61], "O85": [8.04, 8.71, 4.37], "O86": [7.51, 0.94, 4.7], "O87": [4.97, 3.69, 1.9], "O88": [4.8, 0.22, 5.76], "O89": [3.67, 6.99, 6.59], "Si90": [9.37, 8.56, 8.81], "Si91": [6.72, 6.18, 1.47], "Si92": [3.33, 3.66, 9.94], "Si93": [0.61, 7.98, 8.66], "Si94": [10.43, 6.18, 2.49], "Si95": [9.82, 11.92, 0.34], "Si96": [11.12, 10.73, 5.34], "Si97": [4.7, 0.16, 7.4], "Si98": [4.22, 3.85, 3.33], "Si99": [2.11, 9.98, 4.02], "Si100": [0.49, 3.26, 6.1], "Si101": [2.05, 1.76, 7.84], "Si102": [0.53, 5.99, 4.7], "Si103": [2.3, 6.34, 10.68], "Si104": [8.12, 3.38, 9.85], "Si105": [1.89, 3.8, 1.45], "Si106": [8.33, 4.56, 3.47], "Si107": [2.34, 7.66, 6.06], "Gd108": [6.39, 11.01, 0.47]}}, "gap_in_hse06_ev": 5.93, "gap_in_r2scan_ev": 4.77, "levels": [{"charges": "0/−1", "above_valence_edge_in_hse06_ev": 1.64, "below_conduction_edge_in_hse06_ev": 4.3, "above_valence_edge_in_r2scan_ev": 0.85, "notes_on_hse06": ["Here the spin changes on the atoms beside the Gd, and hardly on the Gd itself."]}], "vertical_levels": [{"from_charge": "0", "to_charge": "−1", "above_valence_edge_in_hse06_ev": 3.41, "below_conduction_edge_in_hse06_ev": 2.52}, {"from_charge": "−1", "to_charge": "0", "above_valence_edge_in_hse06_ev": 0.14, "below_conduction_edge_in_hse06_ev": 5.8}], "states_in_hse06": [{"charge": "0", "unpaired_electrons": 8, "carriers": "on or beside the defect", "lowest_of_the_charges_tried_at_fermi_levels": "below 1.64 eV", "formation_energy_in_r2scan_ev": 2.09, "bonds_of_the_added_Gd": "O at 2.24, O at 2.26, O at 2.27, O at 2.28, O at 2.30, O at 2.47 Å", "atoms_with_most_spin": [{"atom": "Gd108", "spin": 6.97}, {"atom": "O36", "spin": 0.87, "from_the_added_atom_angstrom": 2.3, "bonds": "Hf at 2.08, Gd at 2.30 Å"}, {"atom": "O33", "spin": 0.12, "from_the_added_atom_angstrom": 2.5, "bonds": "Hf at 2.04, Hf at 2.04, Gd at 2.47 Å"}], "unpaired_electrons_tried_in_either_method": [8], "starts": {"HSE06": 3, "r²SCAN": 10}, "largest_force_ev_per_angstrom": 0.027, "relaxed_positions_of_atoms_that_moved_over_0.15_angstrom": {"Hf7": [3.79, 8.12, 2.12], "Hf13": [5.56, 2.61, 0.72], "O33": [5.8, 1.0, 1.96], "O36": [4.71, 1.01, 10.87], "O46": [6.86, 10.22, 9.5], "O48": [2.99, 3.07, 0.38], "O52": [5.95, 0.72, 8.24], "O66": [5.12, 9.44, 1.61], "O68": [6.32, 5.61, 0.05], "O69": [5.48, 6.84, 2.29], "O73": [4.45, 5.15, 4.36], "O86": [7.46, 0.94, 4.54], "O87": [4.96, 3.88, 2.04], "O89": [3.73, 7.17, 6.62]}}, {"charge": "−1", "unpaired_electrons": 7, "carriers": "on or beside the defect", "lowest_of_the_charges_tried_at_fermi_levels": "above 1.64 eV", "formation_energy_in_r2scan_ev": 2.95, "correction_included_in_hse06_ev": 0.16, "bonds_of_the_added_Gd": "O at 2.12, O at 2.28, O at 2.29, O at 2.33, O at 2.37, O at 2.50 Å", "atoms_with_most_spin": [{"atom": "Gd108", "spin": 6.98}], "unpaired_electrons_tried_in_either_method": [7], "starts": {"HSE06": 1, "r²SCAN": 10}, "largest_force_ev_per_angstrom": 0.03, "relaxed_positions_of_atoms_that_moved_over_0.15_angstrom": {"Hf7": [3.8, 8.12, 2.08], "O33": [6.16, 1.06, 2.11], "O36": [4.93, 1.08, 10.83], "O46": [6.79, 10.29, 9.48], "O66": [5.1, 9.48, 1.62], "O87": [4.88, 3.83, 1.92]}}]}